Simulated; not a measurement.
{"formula": "DyCo4B", "space_group": "P6/mmm", "property": "magnetic moments under pressure", "method": {"name": "r²SCAN, from cells of slightly less and more volume with the shape and atoms relaxed, at 0 K", "program": "our DFT code", "known_error": "In our tests of r²SCAN on three strongly magnetic metals, the net moment's fall with pressure was within 12% of the measured one in two of them, but three times too small in YFe₂, and in 29 crystals whose d ln m/d ln V was 1 or more, another meta-GGA found no magnetic order in half, and typically differed by a factor of two in the rest; none of those tests used our PAW files with 4f in the core."}, "notes": ["The remaining notes are on the crystal's structure and ground state.", "Dy is calculated as trivalent, with its 4f electrons held in the core, so their moment and levels are left out. Its PAW file is pslibrary's, regenerated with an added f projector that was set by agreement with VASP.", "r²SCAN puts the magnetic metals Cr, Fe and Co too low in energy beside many of their compounds, so one that has been made can seem unstable, most of all where that element is among its competing phases.", "r²SCAN can give a metal moments that are too large, or that the real one lacks, and can choose the wrong order."], "caution": "The crystal's structure or ground state is in some doubt; see the notes after the results.", "values": {"log_moment_slope_with_log_volume": 1.22, "hydrostatic_bulk_modulus_GPa": 168}, "structure": {"cell": {"a": 5.006, "c": 6.756}, "sites": [["Dy", "1a", 0, 0, 0], ["Dy", "1b", 0, 0, 0.5], ["Co", "2c", "1/3", "2/3", 0], ["Co", "6i", 0.5, 0, 0.2859], ["B", "2d", "1/3", "2/3", 0.5]], "relaxed_in": "r²SCAN", "starting_structure": "a calculated one from the Materials Project"}, "ground_state": {"method": "r²SCAN", "program": "our DFT code", "energy_above_hull_meV_per_atom": 47, "magnetic_order_without_4f_moments": "ferromagnetic", "kind_of_order_is_decided_in_this_method": false}, "notes_on_the_results": {"notes": ["With 2% less and more volume (steps of 0.02 in ln V), and the shape and atoms relaxed, in the same magnetic order, the pressure changes by +3.53 and −3.19 GPa, which is a bulk modulus of 168 GPa. Each 1% of volume changes a by 0.37% and c by 0.26%.", "The integral of the spin density's size, which is 1.05 μB per atom, changes by −2.30% when squeezed and by +2.56% when stretched, so d ln m/d ln V is 1.22. The net moment changes by −0.077 and +0.093 μB per formula unit.", "The remaining notes are on the crystal's structure and ground state.", "The magnetic order is undecided, since no other order was obtained on this structure.", "A distortion to a lower symmetry strains the crystal by up to 1.3% and shifts atoms by up to 0.03 Å, which is averaged out in the structure that is given."]}, "run_times": {"this_property": ["Our DFT code, r²SCAN relaxation in a fixed cell, 6 runs (12 atoms, 576 k-points, spin-polarised): from 27 s (1 step) to 59 s (4 steps) on 16 vCPUs (AMD EPYC), summing to 4.8 min."]}}